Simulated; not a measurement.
{"formula": "ScIn(BO3)2", "space_group": "R-3", "property": "point defect", "of": {"defect": "Sn on In's site"}, "method": {"name": "HSE06 supercell at one k-point, with the atoms held where r²SCAN left them after a search in PBEsol, and corrected for its size", "program": "VASP 6.6.1, with our DFT code for the band gap and the permittivities, and pydefect 0.10.1 for the correction"}, "notes": ["Charges from +1 to −1 were calculated, in a supercell of 80 atoms whose images lie 9.6 Å apart. There, at one mean-value k-point, away from Γ, VASP relaxed ten defect structures with PBEsol, and then, with r²SCAN, the best at each charge that the defect held. A relaxation stops, often at its first step in the second functional, once it is predicted to gain under 4 meV more in the first or 8 meV in the second, and that gain is counted. One that runs out of steps may have up to 50 meV left. The size correction (after Kumagai and Oba) uses a static permittivity of 10.4 to 10.9 by axis.", "Only the nearest neighbours are listed, so longer bonds may be left out.", "The remaining notes are on the crystal's structure and ground state.", "The gap in r²SCAN is typically 20 to 30% too narrow, by our tests."], "caution": "Some of these results are doubtful; see the notes after them.", "values": {"host_band_gap_eV": 5.97, "stable_charges": [1, -1], "transition_levels": [{"charges": "+1/-1", "above_valence_band_eV": 4.22, "below_conduction_band_eV": 1.76}]}, "structure": {"cell": {"a": 4.804, "c": 15.387}, "sites": [["Sc", "3a", 0, 0, 0], ["In", "3b", 0, 0, 0.5], ["B", "6c", 0, 0, 0.2503], ["O", "18f", 0.0084, 0.2907, 0.7493]], "relaxed_in": "r²SCAN", "starting_structure": "a calculated one, made by putting other elements into a structure from the Materials Project or the Crystallography Open Database and relaxing it with the learned potential PET-OMat"}, "ground_state": {"method": "r²SCAN", "program": "our DFT code", "energy_above_hull_meV_per_atom": 0, "magnetic_order": "none"}, "notes_on_the_results": {"notes": ["VASP then ran HSE06 on three of the defect's structures and on the perfect cell, with the atoms held. Those are the states that were stable in r²SCAN or might become so, and the hybrid hasn't tested any other charge. The valence-band top is the perfect cell's highest level, moved by r²SCAN's step from its k-point to the true top, and the gap of 6.0 eV is HSE06's by our DFT code.", "As the Fermi level rises through the gap, the defect's charge goes from +1 to −1. (+1/−1) lies 4.22 eV above the valence-band top and 1.76 eV below the conduction-band bottom. It takes more than one electron at once (negative U), and there the charge 0 lies 0.31 eV higher.", "Counting from the valence-band top, the study from r²SCAN's energies, in the same gap, has (+1/−1) at 4.26 eV.", "At a charge of +1, it has 6 O at 2.09 Å, where In had 6 O at 2.18 Å. At a charge of −1, it has 6 O at 2.40 Å, where In had 6 O at 2.18 Å.", "HSE06 often makes so wide a gap too narrow, by a few tenths of an eV or, in the widest, by over 2 eV, so levels may lie further from one edge or both than is given, and one just inside the true gap may be missed."], "on_the_method": {"known_error": "Twenty donors' levels were 0.13 eV from measured ones on average, but the eight deeper than 0.1 eV were 0.3 off and the worst 1.2."}}, "run_times": {"this_property": ["Our DFT code, r²SCAN single point (10 atoms, 100 k-points): 7 s on 4 vCPUs (Intel Xeon Platinum 8488C).", "Our DFT code, HSE06 single point with band energies (10 atoms, 4×4×4 k-mesh, bands at 1 k-point): 16 s on 16 vCPUs (AMD EPYC).", "Our DFT code, r²SCAN single point with band energies (10 atoms, 196 k-points, bands at 4 k-points): 6 s on 4 vCPUs (Intel Xeon).", "Our DFT code, r²SCAN DFPT Γ-point phonons, permittivity and Born charges with their ground state (10 atoms, 100 k-points, further k-points of its own for the field's response): 15 s on 16 vCPUs (AMD EPYC).", "pydefect, finite-size charge corrections, 11 runs: 2 to 3 s each on 4 vCPUs (AMD EPYC), summing to 29 s.", "Its runs, timed or not, include those on the perfect crystal, and the semilocal search for the defect's structures."]}}